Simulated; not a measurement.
{"formula": "NdAu2In", "space_group": "Fm-3m", "property": "phonon-limited electrical resistivity", "method": {"name": "Harmonic phonons and their coupling to the electrons by linear response in r²SCAN, without spin–orbit coupling, and then the Boltzmann equation, whose result our own script scales to the converged plasma energy", "program": "our DFT code", "known_error": "In our tests it gave 0.35 to 1.6 times the measured resistivities of 37 compounds, and typically 0.85 times, but no crystal in those tests has 4f moments."}, "notes": ["The mesh of phonons stands for a supercell 15 Å wide. The electrons' smearing of 0.4 eV, with which the phonons were calculated, can hide a weak charge-density wave. For the sums over the Fermi surface, the phonons and their coupling were interpolated onto a much denser mesh.", "The wire is a square one along an edge of the cubic cell, whose walls scatter every electron diffusely. Wires in other directions may differ: in our two tests on cubic metals, they gave up to 7% more in NiAl, and about twice as much in ReO₃.", "The 4f moments of Nd, which would scatter the carriers too, are left out. Spin–orbit coupling is left out, which may matter with Au.", "In our tests on 20 superconductors, λ in r²SCAN was typically 1.5 times the value inferred from experiment.", "The remaining notes are on the crystal's structure and ground state.", "Nd is calculated as trivalent, with its 4f electrons held in the core, so their moment and levels are left out. Its PAW file is pslibrary's, regenerated with an added f projector that was set by agreement with VASP.", "The ground state's values with spin–orbit coupling are our DFT code's without it, plus the changes that VASP finds in r²SCAN, since our DFT code can't add it with our PAW files that hold 4f electrons in the core."], "values": {"resistivity_300K_microohm_cm": 33, "resistivity_rise_300K_percent_per_K": 0.34, "resistivity_77K_microohm_cm": 8.0, "resistivity_of_8nm_wire_along_best_of_three_axes_300K_microohm_cm": 47, "current_weighted_mean_free_path_300K_nm": 4.3, "drude_lifetime_300K_fs": 4.3, "electronic_thermal_conductivity_by_wiedemann_franz_300K_W_per_m_K": 22, "plasma_energy_eV": 5.8, "root_mean_square_fermi_speed_1e6_m_per_s": 0.87, "states_of_both_spins_at_fermi_level_per_eV_per_atom": 0.38, "electron_phonon_coupling_lambda": 1.07, "transport_electron_phonon_coupling": 0.98, "phonon_energy_below_which_half_of_the_transport_coupling_lies_meV": 3.3, "phonon_energy_below_which_half_of_the_resistivity_at_77K_lies_meV": 3.1}, "structure": {"cell": {"a": 7.089}, "sites": [["Nd", "4a", 0, 0, 0], ["Au", "8c", 0.25, 0.25, 0.25], ["In", "4b", 0.5, 0.5, 0.5]], "relaxed_in": "r²SCAN", "starting_structure": "a measured one from the Crystallography Open Database"}, "ground_state": {"method": "r²SCAN", "program": "our DFT code", "energy_above_hull_meV_per_atom": 2, "magnetic_order_without_4f_moments": "none"}, "notes_on_the_results": {"notes": ["Half of λ_tr comes from phonons under 3.3 meV. Phonons this soft may be real, or too soft. In our test, r²SCAN gave Cd such phonons, and two to three times its measured resistivity.", "In μΩ cm, the resistivity is 1207 times the transport coupling, λ_tr, over the square of the plasma energy in eV, times 0.99 for how fully 300 K excites the phonons, and times 0.95 for the rest: the current favours the states that scatter least, and the bands change within kT of the Fermi level. The rise with temperature and the value at 77 K are by Ziman's formula, which at 77 K lay 10 to 80% above the full Boltzmann equation in our tests.", "The mean free path isn't scaled to the converged plasma energy, and its convergence with the mesh for the Fermi surface wasn't checked. With an eighth of the points on the mesh for the Fermi surface, the resistivity comes out 1% higher, and the wire's differs by 1%. The full mesh's density of states is within 3% of the converged one. There were 3 runs, in which the phonons' mesh, the k-points and the Fermi surface's mesh stood for supercells of the following widths. At 12, 37 and 98 Å, a calculated phonon was imaginary, at 0.8i meV, and λ was 1.08. At 12, 49 and 98 Å, λ was 1.08. The run at 15, 60 and 100 Å gave this result. Since another run had very soft or imaginary phonons, the crystal may be nearly unstable, and the result is rougher than usual. At q = (0.5, 0.5, 0.5) in the reciprocal axes of the cell that is given, where a distortion would double the primitive cell, the phonons are merely interpolated, so an instability there could be missed. Plainly interpolated, some phonons would be imaginary, and only their correction on a finer mesh of k-points makes them real, so λ is rougher than usual."]}, "run_times": {"this_property": ["Our DFT code, r²SCAN single point (4 atoms, 5×5×5 k-mesh): 6 s on 4 vCPUs (Intel Xeon).", "Our DFT code, r²SCAN relaxation, 2 runs (4 atoms, 3 steps): 17 s (432 k-points) and 24 s (13×13×13 k-mesh) on 4 vCPUs (Intel Xeon).", "Our DFT code, r²SCAN DFPT electron–phonon coupling with its ground state, Boltzmann resistivity and Eliashberg equations, 2 runs (4 atoms, 16-point q-mesh, 8,192-point fine k- and q-mesh): 10 min (432 k-points) and 14 min (1,024 k-points) on 16 vCPUs (Intel Xeon).", "Our DFT code, r²SCAN DFPT electron–phonon coupling with its ground state, Boltzmann resistivity and Eliashberg equations (4 atoms, 12×12×12 k-mesh, 3×3×3 q-mesh, 20×20×20 fine k- and q-mesh): 4.4 min on 60 vCPUs (Intel Xeon).", "Together these used 11 vCPU-hours."]}}